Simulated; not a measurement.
{"formula": "Pd2TiSn", "space_group": "Fm-3m", "property": "surface energy and work function", "of": {"face": "(1 0 0)", "terminations": ["2 Pd, with TiSn at 1.61 Å beneath it as cut", "TiSn, with 2 Pd at 1.61 Å beneath it as cut"]}, "method": {"name": "r²SCAN on a slab", "program": "dft", "known_error": "In our r²SCAN tests, work functions were 0.2 eV too low on average and up to 0.7 (37 faces of 16 crystals), and five elements' mean surface energies within 21% of measurement; compounds' are untested."}, "notes": ["The surface stress is rough: in our test on one face of a metal, it went from 0.8 to 1.9 N/m with the mesh and the thickness.", "The cut breaks 19.4 Pd–Sn (2.78 Å), 19.4 Pd–Ti (2.78 Å), 9.7 Pd–Pd (3.21 Å) and 9.7 Ti–Sn (3.21 Å) bonds per nm², for the two new faces together.", "The slab's two sides differ, so its energy and stress are their means, and any pair of numbers is in the order of the terminations.", "The slab is bare and stoichiometric. A learned potential (PET-OMat) chose its cut and starting positions, from which r²SCAN relaxed it, with its middle held. A reconstruction may have been missed, and no other thickness was tried.", "The values leave out spin–orbit coupling."], "structure": {"cell": {"a": 6.418}, "sites": [["Pd", "8c", 0.25, 0.25, 0.25], ["Ti", "4a", 0, 0, 0], ["Sn", "4b", 0.5, 0.5, 0.5]], "relaxed_in": "r²SCAN", "starting_structure": "a calculated one from the Materials Cloud three-dimensional crystals database, as copied in the data set Massive Atomic Diversity", "slab": {"atoms": 20, "thickness_A": 16.0, "surface_cell": {"a": 4.54, "b": 4.54, "gamma": 90.0}}}, "values": {"mean_surface_energy_J_per_m2": 1.64, "work_function_eV": [4.54, 3.88], "mean_tensile_surface_stress_averaged_over_directions_N_per_m": 2.1, "outer_atoms_move_out_from_slab_middle_A": [{"Pd": -0.18}, {"Ti": -0.16, "Sn": 0.09}]}, "ground_state": {"method": "r²SCAN", "program": "dft", "energy_above_hull_meV_per_atom": 25, "magnetic_order": "none"}, "notes_on_the_results": {"notes": ["Another cut of this face gives 1.64 J/m²."]}, "run_times": {"this_property": ["The learned potential PET-OMat, first guess at the structure, which DFT may not use (4 atoms): 6 s on 4 vCPUs (Intel Xeon).", "The learned potential PET-OMat, screening and relaxations of candidate slabs, 3 runs (at most 112 atoms): from 41 s (1 face) to 81 s (8 faces) on 16 vCPUs (Intel Xeon), summing to 2.8 min.", "r²SCAN relaxation in a fixed cell, 5 runs (cell with vacuum): from 19 s (16 atoms, 64 k-points, 6 steps) to 2.7 min (40 atoms, 32 k-points, 8 steps) on 16 vCPUs (AMD EPYC), summing to 5.0 min.", "r²SCAN single point, 4 runs (cell with vacuum): from 18 s (20 atoms, 144 k-points) to 61 s (40 atoms, 72 k-points) on 16 vCPUs (AMD EPYC), summing to 3.0 min.", "r²SCAN single point, 6 runs: from 22 s (4 atoms, 2,592 k-points) to 1.9 min (8 atoms, 1,512 k-points) on 4 vCPUs (AMD EPYC), summing to 6.0 min.", "Together these used 3.3 vCPU-hours.", "These runs were for 5 cuts of its faces together."]}}